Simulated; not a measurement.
{"formula": "ZnMnTa2O8", "space_group": "C2", "property": "spontaneous polarisation and its reversal", "method": {"name": "r²SCAN+U (U = 1.7 eV on Mn), by the Berry phase along a path from a relaxed non-polar structure, at 0 K", "program": "The DFT code, with our own scripts for that structure, the path, the branch and the barrier", "known_error": "In our tests on 22 ferroelectric phases, the polarisation at 0 K was typically 28% from the one measured at finite temperature and usually too high, by half or more in all five with barriers under 5 meV per atom. At worst it was 6.6 times the measured one in SrBi₂Ta₂O₉ and 3.5 times in Sn₂P₂S₆, or 1.9 and 2.3 times other published values, which we took up only after seeing those misses. No measurement tests the barrier or the field."}, "notes": ["The polarisation is the change from the reference, a non-polar structure halfway to the reversed crystal, on the one branch that the Berry phase follows over 6 points of a path from there to the crystal, which are interpolated and not relaxed. It is the charge that this route carries, and one that moves other atoms, or turns whole molecules, can give another size or the opposite sign.", "The reference was relaxed with its symmetry held, and is given with its own axes, origin and order of sites.", "The shifts of the crystal's sites run from the reference to the crystal, and are measured from the mean of the O atoms.", "The reference is the top of the path. Another route could be easier.", "The ideal field comes from the path's steepest slope of the energy against the polarisation, with the whole crystal turning over at once. Real crystals switch at far lower fields, by moving the walls between domains, if they don't break down first.", "The search went on to far references, which take a large shear, or a shift of over 1.2 Å for some atom or 0.56 Å as a root mean square.", "Of six far references that were found, DFT was given only the two that a learned potential, PET-OMat, chose after relaxing each itself. No value here is the potential's.", "References were sought only in the crystal's primitive cell. An antipolar order that needs a larger cell wasn't tried, and could lie far lower, even below the crystal.", "The values leave out spin–orbit coupling.", "The remaining notes are on the crystal's structure and ground state.", "In our tests on oxides, the gap in r²SCAN with a U missed measured ones by 0.5 eV on average, and was about as often too wide as too narrow.", "r²SCAN+U can choose the wrong magnetic order, or give one to a crystal that really has none."], "caution": "The crystal's structure or ground state is in some doubt; see the notes after the results.", "structure": {"cell": {"a": 19.65, "b": 5.599, "c": 4.931, "beta": 105.39}, "sites": [["Zn", "4c", 0.242, 0, 0.2231], ["Mn", "2a", 0, 0.9615, 0], ["Mn", "2b", 0, 0.6627, 0.5], ["Ta", "4c", 0.1248, 0.5047, 0.103], ["Ta", "4c", 0.1214, 0.123, 0.5951], ["O", "4c", 0.0543, 0.7081, 0.2311], ["O", "4c", 0.0539, 0.9176, 0.733], ["O", "4c", 0.0594, 0.188, 0.2158], ["O", "4c", 0.0606, 0.4441, 0.72], ["O", "4c", 0.1694, 0.416, 0.4886], ["O", "4c", 0.1694, 0.2137, 0.9844], ["O", "4c", 0.1874, 0.9359, 0.516], ["O", "4c", 0.1926, 0.6946, 1.028]], "relaxed_in": "r²SCAN+U (U = 1.7 eV on Mn)", "starting_structure": "a calculated one from the Materials Project"}, "values": {"spontaneous_polarisation_μC_per_cm2": 13.1, "switching_barrier_upper_bound_meV_per_atom": 3.7, "polar_well_depth_upper_bound_meV_per_atom": 3.7, "ideal_switching_field_upper_bound_MV_per_cm": 6.4, "its_components_along_the_axes_μC_per_cm2": {"b": -13.1}, "quanta_between_branches_μC_per_cm2": {"b": 34.3}, "shifts_along_the_polarisation_Å": {"Zn": 0.36, "Mn1": 0.02, "Mn2": 0.01, "Ta1": 0.03, "Ta2": -0.02, "O1": 0.02, "O2": 0.0, "O3": 0.0, "O4": -0.01, "O5": -0.01, "O6": 0.01, "O7": -0.02, "O8": 0.02}, "reference_band_gap_eV": 1.85, "reference_energy_above_the_crystal_meV_per_atom": 3.7, "reference_structure": {"space_group": "C2/c", "cell": {"a": 19.573, "b": 5.562, "c": 4.921, "beta": 103.99}, "sites": [["Zn", "4c", 0.25, 0.25, 0], ["Mn", "4e", 0, 0.6509, 0.25], ["Ta", "8f", 0.1236, 0.1953, 0.403], ["O", "8f", 0.0543, 0.3964, 0.1267], ["O", "8f", 0.0602, 0.1272, 0.6536], ["O", "8f", 0.1689, 0.0999, 0.1077], ["O", "8f", 0.191, 0.3832, 0.6167]]}}, "ground_state": {"method": "r²SCAN+U", "program": "dft", "energy_above_hull_meV_per_atom": 70, "magnetic_order": "ferromagnetic", "kind_of_order_is_decided_in_this_method": false}, "notes_on_the_results": {"notes": ["The path has a gap at every point that was calculated.", "A far one, in space group Imma, lies 200 meV per atom above the crystal. It gives no polarisation, since it came out with no gap, or one under 0.15 eV, which in a magnet may be a failing of the calculation.", "A far one, in space group C222, lies 331 meV per atom above the crystal. It gives no polarisation, since it came out with no gap, or one under 0.15 eV, which in a magnet may be a failing of the calculation.", "The remaining notes are on the crystal's structure and ground state.", "The crystal's relaxation moved far from the starting structure.", "The magnetic order is undecided, since the lowest states are too close to rank with confidence.", "The gap depends on the order: in r²SCAN+U and on the same k-points, another state, with opposed spins and no net moment, has a gap that is 0.08 eV wider."]}, "run_times": {"this_property": ["r²SCAN+U relaxation, 5 runs (24 atoms, spin-polarised): from 21 s (36 k-points, 10 steps) to 95 s (160 k-points, 7 steps) on 16 vCPUs, summing to 4.2 min.", "r²SCAN+U single point, 3 runs (24 atoms, spin-polarised): from 18 s (160 k-points) to 64 s (270 k-points) on 16 vCPUs, summing to 2.1 min.", "r²SCAN+U single point with band energies, 3 runs (24 atoms, 160 k-points, spin-polarised): from 28 s (bands at 88 k-points) to 77 s (bands at 27 k-points) on 16 vCPUs, summing to 2.9 min.", "r²SCAN+U single point with Berry-phase polarisation, 6 runs (24 atoms, 5×5×5 k-mesh, spin-polarised): 21 to 46 s each on 16 vCPUs, summing to 3.7 min.", "The learned potential PET-OMat, screening of polarisation-switching paths (24 atoms, 6 paths): 59 s on 4 vCPUs (AMD EPYC).", "Together these used 3.5 vCPU-hours."]}}